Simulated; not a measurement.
{"fragment": "MoCp(NO)", "formula": "MoC5H5NO", "abbreviations": {"Cp": "cyclopentadienyl, C5H5"}, "face": "Mo(110)", "about": "Part of a network of reactions for the thermal atomic layer deposition of Mo on itself. The slab was cut from the crystal at rev-vdW-DF2's lattice (a = 3.149 Å), and is 6.7 Å thick, with its lowest 50% of atoms held. In rev-vdW-DF2's tests of this slab with Cl, CO and an adatom, a finer k-mesh than the energies' moved an energy of adsorption by up to 0.03 eV (1.5%), a wider cell (where the site was the same) by 0.02 eV (0.8%), and more held layers by 0.02 eV (0.9%), where the percentages are of those energies' mean size. ", "method": "Plane-wave PAW DFT. rev-vdW-DF2 made the structures and vibrations, from starts that learned potentials proposed, and r²SCAN+rVV10, optB88-vdW and RPBE are single points on those structures. optB88-vdW is close kin to rev-vdW-DF2, so their agreement shows little, and RPBE has no dispersion, so it binds large fragments too weakly. A star marks what is adsorbed. Each fragment is alone in its cell on a clean face, where a film that grows is crowded and rough. Energies are electronic, with no zero-point energy unless they say so. The slab is Mo64, with its lowest 32 atoms held, in a cell of 1.12 nm² by 25 Å, with a dipole correction. Its k-mesh is 2×2 shifted for structures and 3×3 for energies, which are extrapolated from a Gaussian smearing of 0.2 eV. Each energy had a search for lower electronic states. rev-vdW-DF2's also tested for a magnet, and the other methods have spin only where it found one. Free molecules and solids were relaxed in rev-vdW-DF2 too, in cells and meshes of their own, and each method has one cutoff for them and the slab. Atoms count as bonded within 1.22 times the sum of their covalent radii plus 0.1 Å, and hollows of different stacking aren't told apart. Wavenumbers are with the slab held still, so by the reduced mass the stretch of a bond to one of its atoms is too low, by up to about half where that atom is much the lighter.", "search": "The learned potential PET-MAD relaxed 112 starts, which were made by docking it at random sites. It then tried 96 changes to the lowest. Another learned potential relaxed 144 more starts. DFT relaxed 5 of the proposed structures.", "known_errors": ["Against 9 binding energies of H, O and small molecules on Ru, Rh and Ir, derived from measurements, the mean absolute error was 0.33 eV (29% of the mean size) in rev-vdW-DF2, 0.49 (43%) in r²SCAN+rVV10, 0.33 (29%) in optB88-vdW and 0.29 (25%) in RPBE. In rev-vdW-DF2, all of them were too strong. RPBE's error is mostly that of NH₃ and two alkanes, which it binds too weakly or not at all. In rev-vdW-DF2, 7 differences between them of over 0.2 eV (0.61 on average) were 25% off, and 100% had the right sign. So rev-vdW-DF2 missed our pass mark (0.2 eV and 25%, with differences under 50% off and 85% right in sign). Trends between faces are barely tested. No measured case had a halogen, a precursor or a large ligand, or was on Mo or a compound.", "In all 26 whole reactions that were checked against tabulated enthalpies (of metal halides, carbonyls and RuO₄), all four methods put the way from the gaseous precursor to the film too far uphill, by a mean 1.6 to 1.9 eV a molecule (47% to 57% of the mean size). Their spread doesn't show this error, and how it's shared among the steps is unknown.", "A random 75 early fragments were searched again, about three times as hard and from another seed. In rev-vdW-DF2 that found a state over 0.1 eV lower (3% of a mean formation energy) in 6 of them, by at most 0.8 eV. The larger ones among them had had about 50 to 65 starts on PET-MAD, where later ones have 112."], "first_starts_that_became_something_else_on_PET-MAD": {"MoCpN* + O*": 51, "MoH(cyclo[CCCHCHCH])N* + H* + O*": 1, "Mo(cyclo[CCHCHCHCH])N* + H* + O*": 1}, "formation_energy_eV": {"reaction": "Mo(solid) + 5 CH4(g) + NH3(g) + H2O(g) → MoCp(NO)* + 10 H2(g)", "rev-vdW-DF2": 4.88, "r²SCAN+rVV10": 5.57, "optB88-vdW": 4.77, "RPBE": 6.99, "range": "2.22 eV, 40% of their mean size (0.80 eV without RPBE)", "signs": "agree"}, "in_rev-vdW-DF2": {"bonded": "Mo to 4 Mo; C to 1 Mo; N to 3 Mo; O to 2 Mo", "bonds_to_the_slab_Å": {"Mo1–Mo(s)": [2.54, 2.62, 2.94, 2.96], "C6–Mo(s)": [2.67], "N12–Mo(s)": [2.02, 2.28, 2.42], "O13–Mo(s)": [2.09, 2.33]}, "own_bonds_Å": {"Mo1–C2": 2.38, "Mo1–C4": 2.34, "C2–C4": 1.42, "Mo1–C6": 2.28, "C4–C6": 1.44, "Mo1–C8": 2.35, "C6–C8": 1.44, "Mo1–C10": 2.38, "C2–C10": 1.43, "C8–C10": 1.42, "Mo1–N12": 2.05, "N12–O13": 1.45}, "bader_charge_e": -1.2, "bader_charges_e": {"Mo1": 0.72, "C2": -0.12, "C4": -0.12, "C6": -0.23, "C8": -0.13, "C10": -0.12, "N12": -0.79, "O13": -0.69}, "work_function_eV": {"clean": 4.84, "with_it": 4.18}, "d_band_centre_of_the_bonded_atoms_when_clean_eV": -0.21, "largest_move_of_a_slab_atom_Å": 0.17, "wavenumbers_cm-1": "51 64 94 103 124 157 235 262 301 327 335 351 445 556 570 582 707 765 775 799 811 821 869 925 941 985 1026 1044 1090 1217 1315 1340 1392 1396 2770 3130 3138 3144 3152", "poses_and_their_eV_above_it_on_the_structures_mesh": [["Mo to 4 Mo; C to 1 Mo; N to 3 Mo; O to 2 Mo", 0.0], ["Mo to 4 Mo; C to 1 Mo; N to 2 Mo; O to 2 Mo", 0.31]], "structure_Å": "Mo1 0.00 0.00 2.01; C2 -0.12 0.68 4.29; H3 0.79 0.82 4.88; C4 -0.75 1.66 3.48; H5 -0.44 2.69 3.35; C6 -1.87 1.04 2.82; H7 -2.68 1.58 2.28; C8 -1.94 -0.33 3.28; H9 -2.72 -1.04 3.03; C10 -0.85 -0.54 4.16; H11 -0.60 -1.48 4.64; N12 1.96 -0.01 1.40; O13 3.37 0.06 1.73; Mo(s) 0.79 1.37 0.02; Mo(s) 1.63 -1.41 -0.01; Mo(s) -1.92 1.23 0.15; Mo(s) -1.11 -1.35 0.06; Mo(s) 3.47 1.33 0.07; Mo(s) 4.40 -1.28 0.12"}, "run_times": ["a search for a fragment's poses with the learned potential PET-MAD (77 atoms): 592 s on 16 vCPUs (AMD EPYC).", "relaxations with a learned potential, and not DFT (77 atoms): 21 s on one shared H100.", "rev-vdW-DF2 relaxation of a slab, 6 runs (64 to 77 atoms): 29 to 673 s each on 16 vCPUs (AMD EPYC, Intel Xeon).", "rev-vdW-DF2 single point on a slab, with a search for lower electronic states, 3 runs (64 to 77 atoms): 20 to 412 s each on 16 vCPUs (AMD EPYC).", "r²SCAN+rVV10 single point on a slab, with a search for lower electronic states, 2 runs (64 to 77 atoms): 166 to 183 s each on 16 vCPUs (AMD EPYC).", "optB88-vdW single point on a slab, with a search for lower electronic states, 2 runs (64 to 77 atoms): 41 to 97 s each on 16 vCPUs (AMD EPYC).", "RPBE single point on a slab, with a search for lower electronic states, 2 runs (64 to 77 atoms): 45 to 74 s each on 16 vCPUs (AMD EPYC).", "rev-vdW-DF2 force constants of an adsorbate by finite differences in the DFT code, 3 runs (77 atoms): 476 to 676 s each on 16 vCPUs (AMD EPYC)."]}